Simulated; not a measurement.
{"formula": "NbCrIr6", "space_group": "P-6m2", "property": "plasma frequency and Fermi velocity", "method": {"name": "r²SCAN", "program": "The DFT code and BoltzTraP2 26.3.1", "known_error": "In our tests on 28 metals, its plasma frequencies missed the measured ones by 13% in the median and were mostly too high, most of all in the magnets Fe and FeSn, at 1.7 and 2.6 times the measured."}, "notes": ["BoltzTraP2 interpolated the bands from 8976 irreducible k-points. The sums over the Fermi surface are at 300 K, without spin–orbit coupling. The plasma frequency is Drude's, unscreened. All electrons are taken to have one mean free path λ, which isn't calculated. Correlations that make electrons heavier are left out.", "These are the figures of the magnetic order that is given, and can change much with that order.", "The remaining notes are on the crystal's structure and ground state.", "r²SCAN puts the magnetic metals Cr, Fe and Co too low in energy beside many of their compounds, so one that has been made can seem unstable, most of all where that element is among its competing phases.", "r²SCAN can give a metal moments that are too large, or that the real one lacks, and can choose the wrong order."], "values": {"plasma_frequency_eV": 4.38, "rms_fermi_velocity_1e5_m_per_s": 4.27, "resistivity_times_mean_free_path_1e-16_ohm_m2": 11.8, "lowest_plasma_frequency_eV": 3.88, "highest_plasma_frequency_eV": 4.61, "resistivity_times_mean_free_path_along_best_axis_1e-16_ohm_m2": 10.8, "resistivity_times_mean_free_path_along_worst_axis_1e-16_ohm_m2": 14.3}, "structure": {"cell": {"a": 5.494, "c": 4.387}, "sites": [["Nb", "1a", 0, 0, 0], ["Cr", "1d", "1/3", "2/3", 0.5], ["Ir", "3j", 0.4971, 0.5029, 0], ["Ir", "3k", 0.8297, 0.1703, 0.5]], "relaxed_in": "r²SCAN", "starting_structure": "a calculated one from the Open Quantum Materials Database"}, "ground_state": {"method": "r²SCAN", "program": "dft", "energy_above_hull_meV_per_atom": 51, "magnetic_order": "antiferromagnetic"}, "notes_on_the_results": {"notes": ["The plasma frequency is 4.61 eV in the ab plane and 3.88 along c, with a root mean square of 4.38. On their own k-mesh, these sums have 0.58 states per eV and atom at the Fermi level.", "The resistivity times λ is 10.8 × 10⁻¹⁶ Ω m² in the ab plane and 14.3 along c, with a harmonic mean of 11.8."]}, "run_times": {"this_property": ["r²SCAN single point with band energies, 50 runs (16 atoms, 486 k-points, spin-polarised): from 39 s (bands at 48 k-points) to 3.6 min (bands at 359 k-points) on 16 vCPUs, summing to 91 min.", "BoltzTraP2, band interpolation and Boltzmann transport, 5 runs (16 atoms, 34 bands): from 9 s (95 irreducible k-points) to 27 s (1,188 irreducible k-points) on 4 vCPUs (Intel Xeon), summing to 78 s.", "BoltzTraP2, band interpolation and Boltzmann transport, 2 runs (16 atoms, 34 bands): 92 s (3,328 irreducible k-points) and 12 min (8,976 irreducible k-points) on 32 vCPUs (AMD EPYC).", "Together these used 32 vCPU-hours."]}}